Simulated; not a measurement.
{"formula": "CsEu2F7", "space_group": "C2/m", "property": "orbital make-up of the electronic states", "method": {"name": "r²SCAN, with Löwdin's projections of the states", "program": "our DFT code", "known_error": "In our tests on 61 crystals, our DFT code and VASP agreed within 0.05 eV on a centre and 1 point on a share nine times in ten, but another choice of orbitals often changes a share by 10 to 60% of itself, and typically moves a centre by 0.1 eV, or by 0.3 for an early metal's d and 0.7 for a metal's p."}, "notes": ["Our DFT code projects the states on free atoms' orbitals, made orthogonal by Löwdin's method, and our own script averages over energy, so counts and shares are approximate.", "A shell's centre is the mean energy of the middle 80% of its filled states, over all its element's atoms, and its marks are the means around their 10% and 90% points. Its count includes its share of the bonds, so a formally empty shell has one too.", "What a shell has below the lowest energy that is counted, as in the 2s bands of N, O and F, is left out, so its count can be short.", "Energies are from the valence-band top, and states are counted down to −12 eV, or −17 for Cs 5p. A shell may have gaps between its marks, so its centre is a mean and needn't be a level. Weight in a distant band can pull a mark far out, and the centre too.", "The shares of the highest filled and the lowest empty state are means over any states that are degenerate with them. Those within 0.3 eV can differ, since a flatter band nearby can outweigh that state.", "The rest of the states lies in shells that aren't named, such as most elements' outer s, or in no orbital, as between the atoms. Most metals' empty p shells aren't projected on, so their neighbours' counts and shares take in part of that weight.", "The empty d shell of Cs isn't projected on, so the other atoms' shares take in part of that weight.", "The d shell of Eu is wide enough to take in part of the neighbours' states, so its weight in the filled states can be too high.", "These states are calculated without spin–orbit coupling, which would split Cs 5p and Eu 4f.", "The remaining notes are on the crystal's structure and ground state.", "r²SCAN puts Eu's filled 4f levels too high, which narrows the gap of a compound of divalent Eu or closes it, and its volume can be 5% too small. It also binds trivalent Eu too weakly, by about 0.6 eV for each Eu atom beyond its usual error, in our test against measurement.", "Beside the open 4f shell of trivalent Ce, Eu or Yb, the gap in r²SCAN usually opens at the 4f levels, and was 4 to 8 times too narrow in our tests on five oxides.", "r²SCAN can choose the wrong magnetic order, or give one to a crystal that really has none."], "caution": "The crystal's structure or ground state is in some doubt; see the notes after the results.", "structure": {"cell": {"a": 13.603, "b": 8.956, "c": 6.883, "beta": 117.2}, "sites": [["Cs", "4i", 0.2313, 0, 0.4654], ["Eu", "8j", 0.0947, 0.2498, 0.8073], ["F", "4g", 0, 0.2071, 0], ["F", "4i", 0.0919, 0, 0.7675], ["F", "4i", 0.3965, 0, 0.1928], ["F", "8j", 0.084, 0.2649, 0.4608], ["F", "8j", 0.2285, 0.2732, 0.1605]], "relaxed_in": "r²SCAN", "starting_structure": "a calculated one, made by putting other elements into a structure from the Materials Project or the Crystallography Open Database and relaxing it with the learned potential PET-OMat"}, "values": {"filled_shells": {"Cs 5p": {"electrons_per_atom": 5.9, "centre_eV": -5.56, "lower_mark_eV": -5.7, "upper_mark_eV": -4.3}, "Eu 5d": {"electrons_per_atom": 0.9, "centre_eV": -3.34, "lower_mark_eV": -4.4, "upper_mark_eV": -2.5}, "Eu 4f": {"electrons_per_atom": 6.1, "centre_eV": -0.71, "lower_mark_eV": -2.0, "upper_mark_eV": -0.2}, "F 2p": {"electrons_per_atom": 5.6, "centre_eV": -2.64, "lower_mark_eV": -3.7, "upper_mark_eV": -1.7}}, "shares_within_0.3_eV_of_the_valence_band_top_percent": {"Eu 4f": 91, "F 2p": 8, "the rest": 1}, "shares_within_0.3_eV_of_the_conduction_band_bottom_percent": {"Eu 4f": 92, "F 2p": 6, "the rest": 1}, "shares_of_the_highest_filled_state_percent": {"Eu 4f": 84, "F 2p": 14, "the rest": 2}, "shares_of_the_lowest_empty_state_percent": {"Eu 4f": 96, "F 2p": 3, "the rest": 1}, "other_spins_edge_below_the_valence_band_top_eV": 1.49, "other_spins_edge_above_the_conduction_band_bottom_eV": 3.77, "top_and_bottom_have_opposite_spins": false}, "ground_state": {"method": "r²SCAN", "program": "our DFT code", "energy_above_hull_meV_per_atom": null, "magnetic_order": "ferromagnetic", "kind_of_order_is_decided_in_this_method": false}, "notes_on_the_results": {"notes": ["The highest energy at which Cs 5p holds most of the states is −5.31 eV, and the next band begins 0.90 eV above that.", "The remaining notes are on the crystal's structure and ground state.", "The crystal's relaxation began in space group Cmmm with 10 atoms in the primitive cell, and didn't keep that symmetry.", "Its Eu has a moment of about 6 μB, which marks it as trivalent, or nearly so. The real trivalent ion has no moment in its ground state, since its orbital moment, which is left out here, cancels its spin. r²SCAN also puts its one empty majority-spin 4f level at or just above the Fermi level, which closes any real gap or makes it far too narrow.", "The magnetic order is undecided, since the lowest states are too close to rank with confidence.", "The f electrons can settle in several states here, and a plain start needn't reach the lowest. So after a first relaxation and search of the magnetic orders, our DFT code searched for it, on coarse settings and with no symmetry imposed. The r²SCAN structure and order were then found again, starting from that search's orbitals. A lower state may still exist, as in a larger cell. The crystal isn't compared with competing phases, since their orbitals weren't searched in that way."]}, "run_times": {"this_property": ["Our DFT code, r²SCAN single point with density of states (20 atoms, 80 k-points, 576-point k-mesh for the density of states, spin-polarised): 7.5 min on 16 vCPUs (Intel Xeon)."]}}